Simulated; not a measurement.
{"material": "amorphous H₄₃Si₃₀N₁₇O₁₀ at 2.040 g/cm³", "nominal_atomic_percent": {"H": 43.0, "N": 17.0, "O": 10.0, "Si": 30.0}, "how_its_cells_were_made": "Learned potentials (NEPs) cooled 6 melts of about 142 atoms (starting temperature 3100 to 3500 K) at 6.7 to 7.7 K/ps, at the stated density. Of several coolings of each, the amorphous one of lowest energy was annealed by the learned potential PET-MAD. The amorphous ones were 6 from the NEP fitted to PBEsol. VASP, in r²SCAN+rVV10 without spin, then relaxed each glass's atoms at 0 K. Springs hindered gas molecules from forming while it was hot, and O from bonding to C or H. The density is an input. So fast a quench leaves far more dangling bonds than a real film has, and the composition may really crystallise or unmix.", "remarks": ["Some of these results are doubtful; see the notes after them."], "cells": 5, "density": {"method": "It's an input.", "g_per_cm3": 2.04}, "pressure": {"method": "The static pressure at that density, in r²SCAN+rVV10 by our DFT code.", "known_error": "It was within 1.5 GPa of VASP's in 19 films. It depends on the quench, and isn't a prediction of a deposited film's stress.", "gpa": 2.7}, "thermal_conductivity": {"method": "Calculated by the harmonic theory of Allen and Feldman, in r²SCAN+rVV10 without spin, by our plane-wave PAW DFT code. That relaxed each cell's atoms again at its volume, to 0.003 eV/Å, and found its force constants by perturbation theory, at 500 eV and the k-point (¼, ¼, ¼). They were interpolated to 4×4×4 wavevectors, with the long-ranged forces of the Born charges. A mode's diffusivity sums its couplings to the others by the heat flux, and we gave that sum's delta function a Gaussian's standard deviation of 1.7 to 1.8 meV, which is four spacings of the lower half of the modes. The modes have Bose–Einstein statistics, and the structure is frozen at every temperature. Anharmonicity, the long free paths of sound waves, any electrons' heat and a film's interfaces are left out.", "known_error": "It failed its check, and can read far too low. For 17 films of silicon nitride, silicon and carbon at room temperature, it gave a median 0.7 of the measured value, and 0.4 to 1.0 for eight in ten. It told them apart no better than one constant does. Hydrogenated silicon came out at a third of the measured value, and a bulk diamond-like carbon at under a tenth. Three carbon films read 0.8 to 1.5 at room temperature, and 0.4 to 0.9 at 100 K.", "numerical_tests": "In tests on ten networks' cells, more k-points moved the value at 300 K by 1% or less, and the Born charges' forces by up to 3%. Twice the atoms raised silicon's by 11%. VASP's force constants, with our own sum, agreed within about 1% in one cell.", "at_300_k_w_per_m_k": 0.564, "its_standard_error_over_the_cells": 0.008, "by_cell_at_300_k_w_per_m_k": {"1": 0.582, "2": 0.572, "3": 0.533, "4": 0.568, "5": 0.563}, "thermal_diffusivity_at_300_k_mm2_per_s": 0.306, "by_temperature_w_per_m_k": {"100 K": 0.29, "150 K": 0.386, "200 K": 0.457, "250 K": 0.515, "300 K": 0.564, "400 K": 0.637, "500 K": 0.687, "600 K": 0.72}}, "minimum_thermal_conductivity": {"method": "Cahill and Pohl's formula, for comparison, with the speeds of sound from Voigt's averages of VASP's r²SCAN+rVV10 elastic constants. For those a learned potential proposed how the ions follow a strain.", "known_error": "For 17 films, the value at 300 K was a median 0.75 of the measured one, and 0.55 to 1.5 for eight in ten. It told them apart no better than one constant does.", "longitudinal_and_transverse_speeds_km_per_s": [5.91, 3.29], "at_300_k_w_per_m_k": 1.2, "at_high_temperature_w_per_m_k": 1.5}, "thermodynamics": {"method": "Our harmonic sums over the same r²SCAN+rVV10 modes of our DFT code, at constant volume.", "known_error": "They weren't checked against measurements. They leave out anharmonicity, expansion, the glass transition and the configurational entropy.", "heat_capacity_j_per_g_k": {"100 K": 0.295, "150 K": 0.461, "200 K": 0.618, "250 K": 0.768, "300 K": 0.903, "400 K": 1.12, "500 K": 1.28, "600 K": 1.4}, "vibrational_entropy_at_300_k_j_per_k_and_mole_of_atoms": 10.3, "zero_point_energy_mev_per_atom": 157.0}, "vibrations": {"method": "Our sums over the same harmonic r²SCAN+rVV10 modes and Allen–Feldman diffusivities of our DFT code, with the cells pooled. A participation ratio is 1 where all atoms share a mode's energy equally.", "known_error": "They weren't checked against measurements. In four cells of various glasses, VASP's wavenumbers agreed within about 5 cm⁻¹ (root mean square). So small a cell describes the lowest band poorly, and overstates a localised mode's participation ratio.", "columns": ["per cent of the modes", "their mean diffusivity in mm²/s", "per cent of the conductivity at 300 K", "their mean participation ratio at Γ", "per cent of the infrared intensity at Γ, by the Born charges of every cell"], "by_wavenumber_per_cm": {"0 to 100": [4.0, 0.767, 21.4, 0.23, 0.1], "100 to 200": [9.1, 0.453, 27.7, 0.25, 0.3], "200 to 300": [8.8, 0.337, 18.6, 0.3, 0.7], "300 to 400": [7.7, 0.26, 11.2, 0.28, 1.8], "400 to 500": [5.9, 0.175, 5.1, 0.23, 2.8], "500 to 600": [4.9, 0.149, 2.9, 0.21, 2.5], "600 to 700": [6.8, 0.12, 2.7, 0.19, 5.4], "700 to 800": [7.6, 0.106, 2.1, 0.17, 13.1], "800 to 900": [9.4, 0.182, 3.5, 0.21, 30.6], "900 to 1000": [12.1, 0.173, 3.3, 0.23, 18.1], "1000 to 1100": [7.5, 0.152, 1.4, 0.16, 9.0], "1100 to 1200": [1.9, 0.104, 0.2, 0.05, 3.2], "1200 to 1300": [0.1, 0.009, 0.0, 0.01, 0.2], "2000 to 2100": [0.2, 0.003, 0.0, 0.01, 0.6], "2100 to 2200": [1.3, 0.005, 0.0, 0.01, 1.8], "2200 to 2300": [7.9, 0.01, 0.0, 0.02, 6.7], "2300 to 2400": [4.4, 0.005, 0.0, 0.01, 2.7], "2400 to 2500": [0.5, 0.001, 0.0, 0.01, 0.1]}}, "dielectric_response": {"method": "Perturbation theory in r²SCAN+rVV10 by our DFT code, on a shifted 2×2×2 mesh, with the ions' part from the harmonic modes at Γ. One soft mode can dominate that part in a cell, so these are medians over every cell.", "known_error": "These weren't checked against measurements, and defect levels in a quenched cell's gap can inflate them. In 16 cells the electronic constant was a median 7% above that of a method in VASP, and the static one 11%.", "electronic_dielectric_constant": 3.38, "static_dielectric_constant": 5.67, "mean_born_charges_e": {"H": -0.41, "N": -2.3, "O": -1.93, "Si": 2.54}}, "notes_on_the_results": {"remarks": ["At this density 1 of the 6 melts ended with a large hole, or with no network that runs through the cell in all three directions, and is left out.", "The cells together hold free molecules, which a real film might lose: 1 H4Si."]}, "run_times": ["r²SCAN+rVV10 relaxation, perturbation theory with a field and Allen–Feldman sums in our DFT code, 5 runs (140 to 144 atoms): 1,525 to 1,747 s each on 16 vCPUs (AMD EPYC)."]}